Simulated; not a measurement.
{"formula": "MnCu4Sn", "space_group": "F-43m", "property": "magnetocrystalline anisotropy and orbital moments", "method": {"name": "r²SCAN with spin–orbit coupling, in the projected form, by second variation, summed by tetrahedra", "program": "dft", "known_error": "On 20 ferromagnetic metals in our tests, given their measured structures and orders, it had the measured easy direction for 16 and the anisotropy constant within a factor of two for 10, but another order can reverse its sign. r²SCAN has no unique form for spins that can tilt. On 60 random magnets with small cells, in the DFT code but with smearing, older PAW data and coarser k-meshes, the spin–orbit part in its multicollinear form, which we trust less, differed from the projected form's by a median of 21%, and had the other sign for 6. In the projected form, second variation came within 10% of self-consistent runs for 56 of the 58 of those that had both."}, "notes": ["In the calculated order, spins are opposed in half of the Mn–Mn pairs at 4.90 Å and in all at 6.92 Å. The real crystal's pattern can be another.", "The anisotropy is for 0 K, and includes the dipolar energy. We haven't tested the orbital moments against measurements.", "The remaining notes are on the crystal's structure and ground state.", "r²SCAN can give a metal moments that are too large, or that the real one lacks, and can choose the wrong order."], "caution": "The crystal's structure or ground state is in some doubt; see the notes after the results.", "values": {"anisotropy_constant_MJ_per_m3": -0.21, "anisotropy_energy_meV_per_magnetic_atom": -0.11, "easy_plane_at_right_angles_to": "[1 −1 1]", "direction_is_clear_of_the_k_point_error": true, "orbital_moments_μB": {"spins along [1 −1 1]": {"Mn": 0.01, "Cu": 0.002}, "spins along [110]": {"Mn": 0.01, "Cu": 0.001}}}, "structure": {"cell": {"a": 6.924}, "sites": [["Mn", "4a", 0, 0, 0], ["Cu", "16e", 0.6256, 0.6256, 0.6256], ["Sn", "4c", 0.25, 0.25, 0.25]], "relaxed_in": "r²SCAN", "starting_structure": "a calculated one from the Materials Project"}, "ground_state": {"method": "r²SCAN", "program": "dft", "energy_above_hull_meV_per_atom": 5, "magnetic_order": "antiferromagnetic"}, "notes_on_the_results": {"notes": ["Spin–orbit coupling is added to the collinear state by second variation. In r²SCAN the spin moments within atomic spheres are Mn ±4.24; Cu ±0.05 and 0.00 μB.", "The spins lie in the plane at right angles to [1 −1 1]. Along [1 −1 1] they cost 0.108 meV per magnetic atom more, so K = −0.208 MJ/m³, to within about 0.008 from the k-points and how they are summed. The order has less symmetry than the crystal, and this is for the domain whose spins are reversed by the shortest step along [101] and kept by that along [011].", "In meV per magnetic atom, the energy along [110] less that along [1 −1 1] is made of −0.042 from spin–orbit coupling in second variation with smearing, +0.002 from removing the smearing and −0.068 from the dipolar fields between the atoms (without a sample's shape). Half the change in each element's spin–orbit energy is Mn −0.002, Cu −0.004, Sn −0.036. That splits what two elements cause together equally between them, and would add up to the first part if second order were exact.", "Orbital moments are means over a site's atoms, projected on orthogonalised (Löwdin) atomic orbitals, in second variation, and positive where parallel to the atom's spin.", "The dipolar part is summed over the spin density of the run without spin–orbit coupling. It leaves out each atom's field on itself, taking an atom to be all the points that lie nearest to it. With touching spheres as the atoms, it would be −0.069 meV per magnetic atom, in place of −0.068.", "In its projected form, r²SCAN sees the spin density only along the direction that is being tested, so a tilt of the spins away from that direction has no exchange field.", "The finest k-mesh has 2,048 points. The directions' energies are summed on it by tetrahedra, which have no smearing but converge more slowly with the k-mesh. The density, the spin and orbital moments and the elements' shares have a Gaussian smearing of 0.1 eV. The PAW data and the cutoff, of 528 eV, are the defaults of the DFT code.", "The remaining notes are on the crystal's structure and ground state.", "In its magnetic order, a distortion strains the crystal by up to 0.3%, which is averaged out in the structure that is given."]}, "run_times": {"this_property": ["r²SCAN single point (12 atoms, 256 k-points, spin-polarised): 61 s on 4 vCPUs (Intel Xeon).", "NumPy and SciPy, dipolar sum over the spin density: 11 s on 4 vCPUs (Intel Xeon).", "r²SCAN single point with force-theorem magnetic anisotropy, continued from the converged state (12 atoms, 256 k-points, 2,048-point k-mesh for the non-self-consistent bands, spin-polarised): 13 min on 4 vCPUs (Intel Xeon).", "Together these used 57 vCPU-minutes."]}}